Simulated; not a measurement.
{"material": "amorphous Zr₄₇La₂₈Y₂₅ oxide", "nominal_atomic_percent": {"La": 10.24, "O": 63.44, "Y": 9.14, "Zr": 17.18}, "how_its_cells_were_made": "The learned potential PET-MAD-S 1.6 cooled 6 melts of about 103 atoms (starting temperature 3800 to 4500 K) at 84 to 98 K/ps, with its pressure corrected to DFT's, to 45% of their starting temperature, and then to 300 K in a few ps. VASP, in r²SCAN+rVV10 without spin, then relaxed each glass's atoms and volume at 0 K. Springs kept the hot anions from pairing. So fast a quench leaves more disorder than a real glass has, and the composition may really crystallise or unmix.", "cell": "Number 5 of 6. One cell's values scatter about the glass's.", "atoms_in_the_cell": {"La": 11, "O": 66, "Y": 9, "Zr": 18}, "structure": {"method": "A learned potential's quench, last relaxed in r²SCAN+rVV10 by our DFT code.", "cubic_cell_side_angstrom": 11.398, "positions_angstrom": {"La": [[6.58, 1.57, 4.45], [4.66, 5.89, 10.43], [6.9, 3.19, 8.28], [2.48, 6.93, 2.47], [0.86, 5.78, 10.59], [6.88, 2.08, 0.47], [3.54, 0.91, 6.26], [6.57, 10.16, 6.78], [10.01, 8.05, 8.13], [3.34, 0.56, 2.32], [11.39, 10.95, 2.76]], "O": [[1.1, 11.29, 7.06], [2.3, 8.52, 6.81], [10.69, 9.78, 9.63], [11.1, 8.28, 5.79], [4.3, 2.54, 4.26], [5.78, 0.97, 6.59], [9.33, 4.35, 4.5], [8.44, 1.78, 10.08], [9.0, 4.46, 9.05], [7.95, 7.22, 9.09], [9.39, 2.58, 7.33], [6.04, 11.08, 0.16], [10.24, 6.92, 10.35], [4.5, 2.28, 1.0], [1.79, 2.42, 2.68], [2.47, 7.38, 0.22], [5.25, 1.81, 9.66], [10.69, 0.96, 8.7], [3.95, 10.7, 8.09], [4.6, 8.95, 10.32], [0.94, 4.59, 5.98], [3.35, 4.14, 9.62], [3.18, 6.03, 6.17], [5.17, 8.12, 7.38], [3.68, 9.59, 1.96], [5.92, 5.27, 8.43], [8.95, 10.91, 7.25], [4.5, 5.79, 1.38], [4.89, 7.62, 3.56], [0.37, 3.84, 8.62], [7.82, 2.51, 2.62], [8.9, 1.29, 4.92], [5.38, 0.21, 3.0], [0.95, 10.01, 0.79], [0.06, 6.74, 1.37], [2.9, 6.66, 8.95], [10.72, 10.67, 5.0], [10.62, 3.93, 11.22], [5.77, 6.22, 5.64], [8.68, 5.86, 1.25], [2.02, 11.07, 4.25], [3.58, 3.25, 6.77], [0.18, 6.38, 7.61], [8.37, 6.8, 3.76], [10.5, 1.49, 1.95], [7.26, 10.07, 4.39], [0.96, 1.69, 10.83], [0.4, 6.05, 3.98], [6.8, 10.27, 9.19], [11.32, 2.32, 4.91], [10.17, 8.98, 2.61], [8.63, 9.66, 11.25], [5.96, 4.72, 3.46], [10.96, 4.05, 2.59], [4.64, 9.76, 5.21], [6.66, 7.01, 11.26], [8.3, 5.58, 6.66], [3.19, 0.04, 10.85], [6.9, 4.24, 10.88], [2.88, 4.85, 3.87], [6.43, 3.63, 5.85], [2.05, 4.12, 0.66], [1.92, 9.24, 9.64], [6.65, 8.76, 1.8], [8.08, 8.28, 6.55], [2.22, 8.09, 4.47]], "Y": [[10.24, 4.51, 6.88], [0.98, 11.19, 9.45], [2.31, 4.71, 7.84], [6.49, 6.56, 2.07], [3.18, 2.4, 10.69], [9.11, 8.89, 4.6], [4.05, 3.9, 2.31], [8.9, 11.1, 9.47], [10.54, 8.66, 0.34]], "Zr": [[4.5, 4.36, 5.37], [7.49, 5.16, 4.83], [1.03, 3.86, 4.09], [2.82, 9.35, 0.13], [10.24, 2.83, 9.49], [5.58, 9.63, 3.28], [10.25, 0.84, 6.5], [3.38, 8.56, 8.5], [6.83, 6.79, 7.47], [1.12, 6.75, 5.79], [6.75, 9.13, 11.2], [10.11, 6.03, 2.66], [1.16, 9.87, 5.62], [4.18, 7.77, 5.45], [8.33, 5.75, 10.58], [5.01, 11.24, 9.78], [9.6, 2.53, 3.52], [0.45, 2.86, 1.02]]}}, "density": {"method": "The volume that VASP's r²SCAN+rVV10 gave after the learned potential's quench.", "known_error": "It was 4% from the measured density (root mean square) in 45 oxide glasses and dense films.", "g_per_cm3": 5.64}, "thermal_conductivity": {"method": "Calculated by the harmonic theory of Allen and Feldman, in r²SCAN+rVV10 without spin, by our plane-wave PAW DFT code. That relaxed the cell's atoms again at its volume, to 0.003 eV/Å, and found its force constants by perturbation theory, at 500 eV and Γ. They were interpolated to 4×4×4 wavevectors, with the long-ranged forces of the Born charges. A mode's diffusivity sums its couplings to the others by the heat flux, and we gave that sum's delta function a Gaussian's standard deviation of 0.96 meV, which is four spacings of the lower half of the modes. The modes have Bose–Einstein statistics, and the structure is frozen at every temperature. Anharmonicity, the long free paths of sound waves, any electrons' heat and a film's interfaces are left out.", "known_error": "It usually reads low, and it failed its check on films. For about 55 bulk oxide glasses at room temperature, it gave a median 0.8 of the measured value, and 0.65 to 1.1 for eight in ten. About a quarter of those were measured as diffusivities, which we multiplied by our own heat capacities. For 19 oxide and nitride films the median was 0.8 too, but that range was 0.5 to 1.6, and it predicted the changes between one laboratory's films no better than assuming none. In–Zn and In–Ga–Zn oxides read 0.45 to 0.75, and no oxide of Hf or Zr could be checked. Other temperatures are nearly unchecked, and the cold values can be much lower still, as Si₃N₄'s was at 100 K.", "cautions": ["Some of these results are doubtful; see the notes after them."], "at_300_k_w_per_m_k": 0.85, "along_x_y_and_z_at_300_k_w_per_m_k": [0.81, 0.815, 0.927], "by_temperature_w_per_m_k": {"100 K": 0.435, "150 K": 0.603, "200 K": 0.719, "250 K": 0.797, "300 K": 0.85, "400 K": 0.914, "500 K": 0.948, "600 K": 0.968}, "notes_on_the_results": {"cautions": ["In this cell, some interpolated modes away from Γ are imaginary, and are left out."]}}, "dielectric_response": {"method": "Perturbation theory in r²SCAN+rVV10 by our DFT code, on a shifted 2×2×2 mesh, with the ions' part from the harmonic modes at Γ. One soft mode can dominate that part in a cell.", "known_error": "These weren't themselves checked against measurements. In 356 oxide cells both constants were a median 2% above those of a method in VASP, whose static constant erred by about 25% against measured oxides. That one was 1.6 to 1.8 times too high for five of nine films with much La or Zr, and only 0.4 to 0.6 of the four highest measured constants, those of Nb₂O₅, SrTa₂O₆, LaLuO₃ and a bismuth borate.", "electronic_dielectric_constant": 4.35, "static_dielectric_constant": 29.3, "mean_born_charges_e": {"La": 4.19, "O": -2.57, "Y": 3.81, "Zr": 4.96}}, "run_times": ["r²SCAN+rVV10 relaxation, perturbation theory with a field and Allen–Feldman sums in our DFT code (104 atoms): 749 s on 16 vCPUs (AMD EPYC)."]}